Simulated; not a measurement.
{"formula": "Ag3RhF7", "space_group": "Cm", "property": "plasma frequency and Fermi velocity", "method": {"name": "r²SCAN", "program": "The DFT code and BoltzTraP2 26.3.1", "known_error": "In our tests on 28 metals, its plasma frequencies missed the measured ones by 13% in the median and were mostly too high, most of all in the magnets Fe and FeSn, at 1.7 and 2.6 times the measured."}, "notes": ["BoltzTraP2 interpolated the bands from 999 irreducible k-points. The sums over the Fermi surface are at 300 K, without spin–orbit coupling. The plasma frequency is Drude's, unscreened. All electrons are taken to have one mean free path λ, which isn't calculated. Correlations that make electrons heavier are left out.", "These are the figures of the magnetic order that is given, and can change much with that order.", "The remaining notes are on the crystal's structure and ground state.", "Without a U, r²SCAN can turn an insulating oxide or halide with moments into a metal.", "r²SCAN can give a metal moments that are too large, or that the real one lacks, and can choose the wrong order."], "values": {"plasma_frequency_eV": 0.78, "rms_fermi_velocity_1e5_m_per_s": 0.74, "resistivity_times_mean_free_path_1e-16_ohm_m2": 66.7, "lowest_plasma_frequency_eV": 0.59, "highest_plasma_frequency_eV": 0.99, "resistivity_times_mean_free_path_along_best_axis_1e-16_ohm_m2": 41.2, "resistivity_times_mean_free_path_along_worst_axis_1e-16_ohm_m2": 112, "spin_polarisation_of_current_percent": -99}, "structure": {"cell": {"a": 8.089, "b": 7.435, "c": 6.03, "beta": 122.2}, "sites": [["Ag", "2a", 0, 0, 0], ["Ag", "4b", 0.0023, 0.2464, 0.4358], ["Rh", "2a", 0.5024, 0, 0.9455], ["F", "2a", 0.0114, 0, 0.6286], ["F", "2a", 0.3769, 0, 0.15], ["F", "2a", 0.6449, 0, 0.7664], ["F", "4b", 0.1605, 0.3022, 0.1797], ["F", "4b", 0.3457, 0.1937, 0.711]], "relaxed_in": "r²SCAN", "starting_structure": "a calculated one from the Alexandria database"}, "ground_state": {"method": "r²SCAN", "program": "dft", "energy_above_hull_meV_per_atom": 21, "magnetic_order": "ferromagnetic"}, "notes_on_the_results": {"notes": ["The plasma frequency is 0.99 eV along b, 0.70 at 12° from [101] and 0.59 at 8° from [10−1], with a root mean square of 0.78.", "The resistivity times λ is 41.2 × 10⁻¹⁶ Ω m² along b, 84.9 at 6° from c and 112 at 6° from the normal to the bc plane, with a harmonic mean of 66.7.", "The mean plasma frequency is 0.05 eV for the majority spin and 0.78 eV for the minority spin, which add in squares. In these sums the two spins have 0.00 and 0.58 states per eV and atom. With one relaxation time, the current's spin polarisation is 99%, in favour of the minority spin.", "The remaining notes are on the crystal's structure and ground state.", "The ground state's Fermi level lies about 0.2 eV below a gap of about 1.6 eV, with 1 hole between them for every 11 atoms."]}, "run_times": {"this_property": ["r²SCAN single point with band energies, 6 runs (11 atoms, 600 k-points, spin-polarised): from 47 s (bands at 140 k-points) to 79 s (bands at 398 k-points) on 16 vCPUs (AMD EPYC), summing to 5.8 min.", "BoltzTraP2, band interpolation and Boltzmann transport, 3 runs (11 atoms, 8 bands): from 4 s (140 irreducible k-points) to 7 s (999 irreducible k-points) on 4 vCPUs (Intel Xeon), summing to 16 s.", "Together these used 93 vCPU-minutes."]}}